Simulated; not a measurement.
{"series": "A free film of antipolar orthorhombic (Pbca) Hf0.5Zr0.5O2 with (001) faces, 6 layers of cations thick, at its crystal's own lattice, with both faces ended alike", "what_changes": "the ending", "about": "These values are gathered from the members' own records, and the series may have further members that aren't given here. A pair of members is compared in the methods that have both. The methods disagree on it if two put it in opposite orders, each by more than any stated margin, and it's otherwise too close to tell if one is within that margin. Signs are counted likewise. A percentage is null where the mean size is within the margin. Agreement between methods doesn't show that they're right.", "quantities": [{"quantity": "the film's gap, in eV", "methods_and_checks": [{"for": ["bare"], "about": "Single points, in VASP unless another code is named, on r²SCAN+rVV10 structures that the learned potential PET-MAD searched, at 0 K with static nuclei. One-shot HSE06 is HSE06's energy and levels on r²SCAN+rVV10's orbitals, without self-consistency. The crystals' ionisation energies in HSE06, one-shot or self-consistent, against 9 from photoemission on oxides and GaN: 7% off on average (our mark is 10%), and 3 are too large in size; the changes between them are 71% off (mark 50%), and 24 of 27 go the right way. This missed our marks. A search with twice the effort, from another seed, found a lower form, by over 0.02 J/m², in 0 of 40 bare films that keep their phase. The largest gain was 0.00 J/m², or 0% of their mean surface energy. The records give the forms so found, but a film with no such start may have missed as much. One-shot gaps are wider than self-consistent ones by 10% in TiO2, 32% in CeO2, and within 5% of them in our other compounds that had both."}, {"for": ["2 × (H2O taken up) on each face", "5 × (H2O taken up) on each face", "2 × (HF taken up) on each face", "2 × (O replaced by NH) on each face"], "about": "Single points, in VASP unless another code is named, on r²SCAN+rVV10 structures that the learned potential PET-MAD searched, at 0 K with static nuclei. One-shot HSE06 is HSE06's energy and levels on r²SCAN+rVV10's orbitals, without self-consistency. The crystals' ionisation energies in HSE06, one-shot or self-consistent, against 9 from photoemission on oxides and GaN: 7% off on average (our mark is 10%), and 3 are too large in size; the changes between them are 71% off (mark 50%), and 24 of 27 go the right way. This missed our marks. A search with twice the effort, from another seed, found a lower form, by over 0.02 J/m², in 3 of 34 films with an ending or moved ions that keep their phase. The largest gain was 0.09 J/m², or 8% of their mean surface energy. The records give the forms so found, but a film with no such start may have missed as much. With hydrogen on the faces, the levels depend on which of several nearly tied arrangements is lowest. In 33 of our first 94 watered films with several forms, those within 0.1 eV of each other differed by over 0.5 eV in the vacuum's step, and by up to 1.9 eV, or 30% of an ionisation energy. One-shot gaps are wider than self-consistent ones by 10% in TiO2, 32% in CeO2, and within 5% of them in our other compounds that had both."}, {"for": ["2 × (O replaced by 2 F) on each face"], "about": "Single points, in VASP unless another code is named, on r²SCAN+rVV10 structures that the learned potential PET-MAD searched, at 0 K with static nuclei. One-shot HSE06 is HSE06's energy and levels on r²SCAN+rVV10's orbitals, without self-consistency. The crystals' ionisation energies in HSE06, one-shot or self-consistent, against 9 from photoemission on oxides and GaN: 7% off on average (our mark is 10%), and 3 are too large in size; the changes between them are 71% off (mark 50%), and 24 of 27 go the right way. This missed our marks. A search with twice the effort, from another seed, found a lower form, by over 0.02 J/m², in 3 of 34 films with an ending or moved ions that keep their phase. The largest gain was 0.09 J/m², or 8% of their mean surface energy. The records give the forms so found, but a film with no such start may have missed as much. One-shot gaps are wider than self-consistent ones by 10% in TiO2, 32% in CeO2, and within 5% of them in our other compounds that had both."}], "members": [{"member": "bare", "note": "A film that we count as having left this phase is 0.16 J/m² lower in r²SCAN+rVV10. Any faces with which it leaves its phase are passed over, so its faces needn't be those that it has at other thicknesses. It was cut through a plane of cations, which left at least one face grooved or stepped, with its outer plane only partly filled. Its layers here are equal groups of cations in order of their heights as cut, and one may span two planes.", "r²SCAN+rVV10": 3.87, "one-shot HSE06": 5.05}, {"member": "2 × (H2O taken up) on each face", "note": "The bare film that its change counts from lies on another cut of the crystal, so that change includes rearranging the film from one cut to the other. The bare film that its change counts from is only metastable, 0.16 J/m² over one that has left the phase, in r²SCAN+rVV10.", "r²SCAN+rVV10": 4.65, "one-shot HSE06": 5.9}, {"member": "5 × (H2O taken up) on each face", "note": "The bare film that its change counts from lies on another cut of the crystal, so that change includes rearranging the film from one cut to the other. The bare film that its change counts from is only metastable, 0.16 J/m² over one that has left the phase, in r²SCAN+rVV10. Some of its molecules are on no cation, and its levels depend on how those are turned, so they aren't compared."}, {"member": "2 × (HF taken up) on each face", "note": "The bare film that its change counts from lies on another cut of the crystal, so that change includes rearranging the film from one cut to the other. The bare film that its change counts from is only metastable, 0.16 J/m² over one that has left the phase, in r²SCAN+rVV10.", "r²SCAN+rVV10": 4.66, "one-shot HSE06": 5.91}, {"member": "2 × (O replaced by 2 F) on each face", "note": "The bare film that its change counts from lies on another cut of the crystal, so that change includes rearranging the film from one cut to the other. The bare film that its change counts from is only metastable, 0.16 J/m² over one that has left the phase, in r²SCAN+rVV10.", "r²SCAN+rVV10": 4.69, "one-shot HSE06": 5.94}, {"member": "2 × (O replaced by NH) on each face", "note": "It was cut through a plane of cations, which left at least one face grooved or stepped, with its outer plane only partly filled. Its layers here are equal groups of cations in order of their heights as cut, and one may span two planes. The bare film that its change counts from is only metastable, 0.16 J/m² over one that has left the phase, in r²SCAN+rVV10.", "r²SCAN+rVV10": 3.68, "one-shot HSE06": 4.75}], "agreement": {"margin": 0.05, "one-shot HSE06 against r²SCAN+rVV10": {"on_each_member's_sign": {"agree": 5, "disagree": 0}, "on_each_pair's_order": {"agree": 7, "disagree": 0, "too_close_to_tell": 3}, "mean_difference": 1.2, "mean_absolute_difference_as_percent_of_the_mean_size": 27.8, "mean_absolute_difference_in_changes_between_members_as_percent_of_their_mean_size": 15.3}}}, {"quantity": "the crystal's ionisation energy through the film's faces, as their mean, in eV", "methods_and_checks": [{"for": ["bare"], "about": "Single points, in VASP unless another code is named, on r²SCAN+rVV10 structures that the learned potential PET-MAD searched, at 0 K with static nuclei. One-shot HSE06 is HSE06's energy and levels on r²SCAN+rVV10's orbitals, without self-consistency. The crystals' ionisation energies in HSE06, one-shot or self-consistent, against 9 from photoemission on oxides and GaN: 7% off on average (our mark is 10%), and 3 are too large in size; the changes between them are 71% off (mark 50%), and 24 of 27 go the right way. This missed our marks. A search with twice the effort, from another seed, found a lower form, by over 0.02 J/m², in 0 of 40 bare films that keep their phase. The largest gain was 0.00 J/m², or 0% of their mean surface energy. The records give the forms so found, but a film with no such start may have missed as much. One-shot gaps are wider than self-consistent ones by 10% in TiO2, 32% in CeO2, and within 5% of them in our other compounds that had both."}, {"for": ["2 × (H2O taken up) on each face", "5 × (H2O taken up) on each face", "2 × (HF taken up) on each face", "2 × (O replaced by NH) on each face"], "about": "Single points, in VASP unless another code is named, on r²SCAN+rVV10 structures that the learned potential PET-MAD searched, at 0 K with static nuclei. One-shot HSE06 is HSE06's energy and levels on r²SCAN+rVV10's orbitals, without self-consistency. The crystals' ionisation energies in HSE06, one-shot or self-consistent, against 9 from photoemission on oxides and GaN: 7% off on average (our mark is 10%), and 3 are too large in size; the changes between them are 71% off (mark 50%), and 24 of 27 go the right way. This missed our marks. A search with twice the effort, from another seed, found a lower form, by over 0.02 J/m², in 3 of 34 films with an ending or moved ions that keep their phase. The largest gain was 0.09 J/m², or 8% of their mean surface energy. The records give the forms so found, but a film with no such start may have missed as much. With hydrogen on the faces, the levels depend on which of several nearly tied arrangements is lowest. In 33 of our first 94 watered films with several forms, those within 0.1 eV of each other differed by over 0.5 eV in the vacuum's step, and by up to 1.9 eV, or 30% of an ionisation energy. One-shot gaps are wider than self-consistent ones by 10% in TiO2, 32% in CeO2, and within 5% of them in our other compounds that had both."}, {"for": ["2 × (O replaced by 2 F) on each face"], "about": "Single points, in VASP unless another code is named, on r²SCAN+rVV10 structures that the learned potential PET-MAD searched, at 0 K with static nuclei. One-shot HSE06 is HSE06's energy and levels on r²SCAN+rVV10's orbitals, without self-consistency. The crystals' ionisation energies in HSE06, one-shot or self-consistent, against 9 from photoemission on oxides and GaN: 7% off on average (our mark is 10%), and 3 are too large in size; the changes between them are 71% off (mark 50%), and 24 of 27 go the right way. This missed our marks. A search with twice the effort, from another seed, found a lower form, by over 0.02 J/m², in 3 of 34 films with an ending or moved ions that keep their phase. The largest gain was 0.09 J/m², or 8% of their mean surface energy. The records give the forms so found, but a film with no such start may have missed as much. One-shot gaps are wider than self-consistent ones by 10% in TiO2, 32% in CeO2, and within 5% of them in our other compounds that had both."}], "members": [{"member": "bare", "note": "A film that we count as having left this phase is 0.16 J/m² lower in r²SCAN+rVV10. Any faces with which it leaves its phase are passed over, so its faces needn't be those that it has at other thicknesses. It was cut through a plane of cations, which left at least one face grooved or stepped, with its outer plane only partly filled. Its layers here are equal groups of cations in order of their heights as cut, and one may span two planes.", "r²SCAN+rVV10": 7.77, "one-shot HSE06": 8.53}, {"member": "2 × (H2O taken up) on each face", "note": "The bare film that its change counts from lies on another cut of the crystal, so that change includes rearranging the film from one cut to the other. The bare film that its change counts from is only metastable, 0.16 J/m² over one that has left the phase, in r²SCAN+rVV10.", "r²SCAN+rVV10": 6.48, "one-shot HSE06": 7.24}, {"member": "5 × (H2O taken up) on each face", "note": "The bare film that its change counts from lies on another cut of the crystal, so that change includes rearranging the film from one cut to the other. The bare film that its change counts from is only metastable, 0.16 J/m² over one that has left the phase, in r²SCAN+rVV10. Some of its molecules are on no cation, and its levels depend on how those are turned, so they aren't compared."}, {"member": "2 × (HF taken up) on each face", "note": "The bare film that its change counts from lies on another cut of the crystal, so that change includes rearranging the film from one cut to the other. The bare film that its change counts from is only metastable, 0.16 J/m² over one that has left the phase, in r²SCAN+rVV10.", "r²SCAN+rVV10": 7.31, "one-shot HSE06": 8.07}, {"member": "2 × (O replaced by 2 F) on each face", "note": "The bare film that its change counts from lies on another cut of the crystal, so that change includes rearranging the film from one cut to the other. The bare film that its change counts from is only metastable, 0.16 J/m² over one that has left the phase, in r²SCAN+rVV10.", "r²SCAN+rVV10": 8.48, "one-shot HSE06": 9.24}, {"member": "2 × (O replaced by NH) on each face", "note": "It was cut through a plane of cations, which left at least one face grooved or stepped, with its outer plane only partly filled. Its layers here are equal groups of cations in order of their heights as cut, and one may span two planes. The bare film that its change counts from is only metastable, 0.16 J/m² over one that has left the phase, in r²SCAN+rVV10.", "r²SCAN+rVV10": 6.75, "one-shot HSE06": 7.51}], "agreement": {"margin": 0.05, "one-shot HSE06 against r²SCAN+rVV10": {"on_each_member's_sign": {"agree": 5, "disagree": 0}, "on_each_pair's_order": {"agree": 10, "disagree": 0}, "mean_difference": 0.76, "mean_absolute_difference_as_percent_of_the_mean_size": 10.3, "mean_absolute_difference_in_changes_between_members_as_percent_of_their_mean_size": 0.0}}}, {"quantity": "the mean surface stress, in N/m", "methods_and_checks": [{"for": ["bare"], "about": "Single points, in VASP unless another code is named, on r²SCAN+rVV10 structures that the learned potential PET-MAD searched, at 0 K with static nuclei. One-shot HSE06 is HSE06's energy and levels on r²SCAN+rVV10's orbitals, without self-consistency. It hasn't been checked against measurements. A search with twice the effort, from another seed, found a lower form, by over 0.02 J/m², in 0 of 40 bare films that keep their phase. The largest gain was 0.00 J/m², or 0% of their mean surface energy. The records give the forms so found, but a film with no such start may have missed as much."}, {"for": ["2 × (H2O taken up) on each face", "5 × (H2O taken up) on each face", "2 × (HF taken up) on each face", "2 × (O replaced by 2 F) on each face", "2 × (O replaced by NH) on each face"], "about": "Single points, in VASP unless another code is named, on r²SCAN+rVV10 structures that the learned potential PET-MAD searched, at 0 K with static nuclei. One-shot HSE06 is HSE06's energy and levels on r²SCAN+rVV10's orbitals, without self-consistency. It hasn't been checked against measurements. A search with twice the effort, from another seed, found a lower form, by over 0.02 J/m², in 3 of 34 films with an ending or moved ions that keep their phase. The largest gain was 0.09 J/m², or 8% of their mean surface energy. The records give the forms so found, but a film with no such start may have missed as much."}], "members": [{"member": "bare", "note": "A film that we count as having left this phase is 0.16 J/m² lower in r²SCAN+rVV10. Any faces with which it leaves its phase are passed over, so its faces needn't be those that it has at other thicknesses. It was cut through a plane of cations, which left at least one face grooved or stepped, with its outer plane only partly filled. Its layers here are equal groups of cations in order of their heights as cut, and one may span two planes.", "r²SCAN+rVV10": 0.05}, {"member": "2 × (H2O taken up) on each face", "note": "The bare film that its change counts from lies on another cut of the crystal, so that change includes rearranging the film from one cut to the other. The bare film that its change counts from is only metastable, 0.16 J/m² over one that has left the phase, in r²SCAN+rVV10.", "r²SCAN+rVV10": 0.57}, {"member": "5 × (H2O taken up) on each face", "note": "The bare film that its change counts from lies on another cut of the crystal, so that change includes rearranging the film from one cut to the other. The bare film that its change counts from is only metastable, 0.16 J/m² over one that has left the phase, in r²SCAN+rVV10. Some of its molecules are on no cation, and its levels depend on how those are turned, so they aren't compared.", "r²SCAN+rVV10": -1.36}, {"member": "2 × (HF taken up) on each face", "note": "The bare film that its change counts from lies on another cut of the crystal, so that change includes rearranging the film from one cut to the other. The bare film that its change counts from is only metastable, 0.16 J/m² over one that has left the phase, in r²SCAN+rVV10.", "r²SCAN+rVV10": 0.42}, {"member": "2 × (O replaced by 2 F) on each face", "note": "The bare film that its change counts from lies on another cut of the crystal, so that change includes rearranging the film from one cut to the other. The bare film that its change counts from is only metastable, 0.16 J/m² over one that has left the phase, in r²SCAN+rVV10.", "r²SCAN+rVV10": 0.26}, {"member": "2 × (O replaced by NH) on each face", "note": "It was cut through a plane of cations, which left at least one face grooved or stepped, with its outer plane only partly filled. Its layers here are equal groups of cations in order of their heights as cut, and one may span two planes. The bare film that its change counts from is only metastable, 0.16 J/m² over one that has left the phase, in r²SCAN+rVV10.", "r²SCAN+rVV10": -0.49}]}, {"quantity": "the mean surface energy of its two faces, against free H2O at 0 K, in J/m²", "methods_and_checks": ["Single points, in VASP unless another code is named, on r²SCAN+rVV10 structures that the learned potential PET-MAD searched, at 0 K with static nuclei. One-shot HSE06 is HSE06's energy and levels on r²SCAN+rVV10's orbitals, without self-consistency. r²SCAN+rVV10's adsorption energies of water, with no vibrations, against 10 heats measured on oxides' powders: 39% off on average (our mark is 25%), and 10 are too large in size; the changes between them are 59% off (mark 50%), and 26 of 33 go the right way. This missed our marks. r²SCAN+rVV10's adsorption energies of water and ammonia, with no vibrations, against 6 from thermal desorption off single faces of TiO2 and MgO: 24% off on average (our mark is 25%), and 5 are too large in size; the changes between them are 40% off (mark 50%), and 6 of 6 go the right way. This met our marks. r²SCAN+rVV10's surface energies with water, against 7 measured on powders: 62% off on average (our mark is 25%), and 0 are too large in size; the changes between them are 92% off (mark 50%), and 13 of 17 go the right way. This missed our marks. A search with twice the effort, from another seed, found a lower form, by over 0.02 J/m², in 3 of 34 films with an ending or moved ions that keep their phase. The largest gain was 0.09 J/m², or 8% of their mean surface energy. The records give the forms so found, but a film with no such start may have missed as much."], "members": [{"member": "2 × (H2O taken up) on each face", "note": "The bare film that its change counts from lies on another cut of the crystal, so that change includes rearranging the film from one cut to the other. The bare film that its change counts from is only metastable, 0.16 J/m² over one that has left the phase, in r²SCAN+rVV10.", "r²SCAN+rVV10": 0.631, "r²SCAN": 0.473, "PBEsol": 0.452, "LDA": 0.477, "one-shot HSE06": 0.433}, {"member": "5 × (H2O taken up) on each face", "note": "The bare film that its change counts from lies on another cut of the crystal, so that change includes rearranging the film from one cut to the other. The bare film that its change counts from is only metastable, 0.16 J/m² over one that has left the phase, in r²SCAN+rVV10. Some of its molecules are on no cation, and its levels depend on how those are turned, so they aren't compared.", "r²SCAN+rVV10": -0.379, "r²SCAN": -0.397, "PBEsol": -0.486, "LDA": -0.903, "one-shot HSE06": -0.254}], "agreement": {"margin": 0.02, "all methods": {"on_each_member's_sign": {"agree": 2, "disagree": 0}, "on_each_pair's_order": {"agree": 1, "disagree": 0}}, "r²SCAN against r²SCAN+rVV10": {"on_each_member's_sign": {"agree": 2, "disagree": 0}, "on_each_pair's_order": {"agree": 1, "disagree": 0}, "mean_difference": -0.088, "mean_absolute_difference_as_percent_of_the_mean_size": 17.4, "mean_absolute_difference_in_changes_between_members_as_percent_of_their_mean_size": 13.9}, "PBEsol against r²SCAN+rVV10": {"on_each_member's_sign": {"agree": 2, "disagree": 0}, "on_each_pair's_order": {"agree": 1, "disagree": 0}, "mean_difference": -0.143, "mean_absolute_difference_as_percent_of_the_mean_size": 28.3, "mean_absolute_difference_in_changes_between_members_as_percent_of_their_mean_size": 7.1}, "LDA against r²SCAN+rVV10": {"on_each_member's_sign": {"agree": 2, "disagree": 0}, "on_each_pair's_order": {"agree": 1, "disagree": 0}, "mean_difference": -0.339, "mean_absolute_difference_as_percent_of_the_mean_size": 67.1, "mean_absolute_difference_in_changes_between_members_as_percent_of_their_mean_size": 36.6}, "one-shot HSE06 against r²SCAN+rVV10": {"on_each_member's_sign": {"agree": 2, "disagree": 0}, "on_each_pair's_order": {"agree": 1, "disagree": 0}, "mean_difference": -0.0365, "mean_absolute_difference_as_percent_of_the_mean_size": 32.0, "mean_absolute_difference_in_changes_between_members_as_percent_of_their_mean_size": 32.0}}}, {"quantity": "the film's energy over the compound's usual crystal, against free H2O at 0 K, in meV per cation", "methods_and_checks": ["Single points, in VASP unless another code is named, on r²SCAN+rVV10 structures that the learned potential PET-MAD searched, at 0 K with static nuclei. One-shot HSE06 is HSE06's energy and levels on r²SCAN+rVV10's orbitals, without self-consistency. r²SCAN+rVV10's adsorption energies of water, with no vibrations, against 10 heats measured on oxides' powders: 39% off on average (our mark is 25%), and 10 are too large in size; the changes between them are 59% off (mark 50%), and 26 of 33 go the right way. This missed our marks. r²SCAN+rVV10's adsorption energies of water and ammonia, with no vibrations, against 6 from thermal desorption off single faces of TiO2 and MgO: 24% off on average (our mark is 25%), and 5 are too large in size; the changes between them are 40% off (mark 50%), and 6 of 6 go the right way. This met our marks. r²SCAN+rVV10's surface energies with water, against 7 measured on powders: 62% off on average (our mark is 25%), and 0 are too large in size; the changes between them are 92% off (mark 50%), and 13 of 17 go the right way. This missed our marks. A search with twice the effort, from another seed, found a lower form, by over 0.02 J/m², in 3 of 34 films with an ending or moved ions that keep their phase. The largest gain was 0.09 J/m², or 8% of their mean surface energy. The records give the forms so found, but a film with no such start may have missed as much."], "members": [{"member": "2 × (H2O taken up) on each face", "note": "The bare film that its change counts from lies on another cut of the crystal, so that change includes rearranging the film from one cut to the other. The bare film that its change counts from is only metastable, 0.16 J/m² over one that has left the phase, in r²SCAN+rVV10.", "r²SCAN+rVV10": 194.4, "r²SCAN": 170.4, "PBEsol": 164.6, "LDA": 157.6, "one-shot HSE06": 173.3}, {"member": "5 × (H2O taken up) on each face", "note": "The bare film that its change counts from lies on another cut of the crystal, so that change includes rearranging the film from one cut to the other. The bare film that its change counts from is only metastable, 0.16 J/m² over one that has left the phase, in r²SCAN+rVV10. Some of its molecules are on no cation, and its levels depend on how those are turned, so they aren't compared.", "r²SCAN+rVV10": -81.5, "r²SCAN": -67.2, "PBEsol": -91.5, "LDA": -219.4, "one-shot HSE06": -14.4}], "agreement": {"margin": 3.0, "all methods": {"on_each_member's_sign": {"agree": 2, "disagree": 0}, "on_each_pair's_order": {"agree": 1, "disagree": 0}}, "r²SCAN against r²SCAN+rVV10": {"on_each_member's_sign": {"agree": 2, "disagree": 0}, "on_each_pair's_order": {"agree": 1, "disagree": 0}, "mean_difference": -4.85, "mean_absolute_difference_as_percent_of_the_mean_size": 13.9, "mean_absolute_difference_in_changes_between_members_as_percent_of_their_mean_size": 13.9}, "PBEsol against r²SCAN+rVV10": {"on_each_member's_sign": {"agree": 2, "disagree": 0}, "on_each_pair's_order": {"agree": 1, "disagree": 0}, "mean_difference": -19.9, "mean_absolute_difference_as_percent_of_the_mean_size": 14.4, "mean_absolute_difference_in_changes_between_members_as_percent_of_their_mean_size": 7.2}, "LDA against r²SCAN+rVV10": {"on_each_member's_sign": {"agree": 2, "disagree": 0}, "on_each_pair's_order": {"agree": 1, "disagree": 0}, "mean_difference": -87.4, "mean_absolute_difference_as_percent_of_the_mean_size": 63.3, "mean_absolute_difference_in_changes_between_members_as_percent_of_their_mean_size": 36.6}, "one-shot HSE06 against r²SCAN+rVV10": {"on_each_member's_sign": {"agree": 2, "disagree": 0}, "on_each_pair's_order": {"agree": 1, "disagree": 0}, "mean_difference": 23.0, "mean_absolute_difference_as_percent_of_the_mean_size": 32.0, "mean_absolute_difference_in_changes_between_members_as_percent_of_their_mean_size": 32.0}}}, {"quantity": "the energy of the change from the bare film, against free H2O at 0 K, in eV for each (H2O taken up)", "methods_and_checks": ["Single points, in VASP unless another code is named, on r²SCAN+rVV10 structures that the learned potential PET-MAD searched, at 0 K with static nuclei. One-shot HSE06 is HSE06's energy and levels on r²SCAN+rVV10's orbitals, without self-consistency. r²SCAN+rVV10's adsorption energies of water, with no vibrations, against 10 heats measured on oxides' powders: 39% off on average (our mark is 25%), and 10 are too large in size; the changes between them are 59% off (mark 50%), and 26 of 33 go the right way. This missed our marks. r²SCAN+rVV10's adsorption energies of water and ammonia, with no vibrations, against 6 from thermal desorption off single faces of TiO2 and MgO: 24% off on average (our mark is 25%), and 5 are too large in size; the changes between them are 40% off (mark 50%), and 6 of 6 go the right way. This met our marks. r²SCAN+rVV10's surface energies with water, against 7 measured on powders: 62% off on average (our mark is 25%), and 0 are too large in size; the changes between them are 92% off (mark 50%), and 13 of 17 go the right way. This missed our marks. A search with twice the effort, from another seed, found a lower form, by over 0.02 J/m², in 3 of 34 films with an ending or moved ions that keep their phase. The largest gain was 0.09 J/m², or 8% of their mean surface energy. The records give the forms so found, but a film with no such start may have missed as much."], "members": [{"member": "2 × (H2O taken up) on each face", "note": "The bare film that its change counts from lies on another cut of the crystal, so that change includes rearranging the film from one cut to the other. The bare film that its change counts from is only metastable, 0.16 J/m² over one that has left the phase, in r²SCAN+rVV10.", "r²SCAN+rVV10": -2.379, "r²SCAN": -2.19, "PBEsol": -1.983, "LDA": -2.343, "one-shot HSE06": -2.005}, {"member": "5 × (H2O taken up) on each face", "note": "The bare film that its change counts from lies on another cut of the crystal, so that change includes rearranging the film from one cut to the other. The bare film that its change counts from is only metastable, 0.16 J/m² over one that has left the phase, in r²SCAN+rVV10. Some of its molecules are on no cation, and its levels depend on how those are turned, so they aren't compared.", "r²SCAN+rVV10": -1.614, "r²SCAN": -1.446, "PBEsol": -1.408, "LDA": -1.842, "one-shot HSE06": -1.252}], "agreement": {"margin": 0.03, "all methods": {"on_each_member's_sign": {"agree": 2, "disagree": 0}, "on_each_pair's_order": {"agree": 1, "disagree": 0}}, "r²SCAN against r²SCAN+rVV10": {"on_each_member's_sign": {"agree": 2, "disagree": 0}, "on_each_pair's_order": {"agree": 1, "disagree": 0}, "mean_difference": 0.179, "mean_absolute_difference_as_percent_of_the_mean_size": 8.9, "mean_absolute_difference_in_changes_between_members_as_percent_of_their_mean_size": 2.7}, "PBEsol against r²SCAN+rVV10": {"on_each_member's_sign": {"agree": 2, "disagree": 0}, "on_each_pair's_order": {"agree": 1, "disagree": 0}, "mean_difference": 0.301, "mean_absolute_difference_as_percent_of_the_mean_size": 15.1, "mean_absolute_difference_in_changes_between_members_as_percent_of_their_mean_size": 24.8}, "LDA against r²SCAN+rVV10": {"on_each_member's_sign": {"agree": 2, "disagree": 0}, "on_each_pair's_order": {"agree": 1, "disagree": 0}, "mean_difference": -0.096, "mean_absolute_difference_as_percent_of_the_mean_size": 6.6, "mean_absolute_difference_in_changes_between_members_as_percent_of_their_mean_size": 34.5}, "one-shot HSE06 against r²SCAN+rVV10": {"on_each_member's_sign": {"agree": 2, "disagree": 0}, "on_each_pair's_order": {"agree": 1, "disagree": 0}, "mean_difference": 0.368, "mean_absolute_difference_as_percent_of_the_mean_size": 18.4, "mean_absolute_difference_in_changes_between_members_as_percent_of_their_mean_size": 1.6}}}]}